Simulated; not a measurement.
{"formula": "CsTlPdF6", "space_group": "Imma", "property": "relaxed structure and formation energy", "method": {"name": "r²SCAN", "program": "our DFT code", "known_error": "On oxides and halides in our tests, it missed measured formation enthalpies by 0.07 eV per atom and volumes by 1% on average. Its competing phases and elements may have used any of our builds. Put on one zero, their energies agreed within 0.13 meV per atom in nine of ten, but about one magnetic run in fifty ended in another state."}, "notes": ["A learned potential took the relaxation's first steps, and DFT finished it. No distortion of lower symmetry was looked for, except any that an order of spins or orbitals brings, so the crystal may be unstable against one.", "The values with spin–orbit coupling rest on a further run, with no atom moved. All the others leave it out. In our tests on six compounds, our DFT code and VASP differed by 0.01 eV per atom on average in the coupling's effect on the formation energy.", "The hull is built from a list of measured and predicted phases of these elements, in the same method. Most of those were relaxed by a learned potential and then loosely by DFT, which in a few left the potential's cell as it was.", "In our tests the cohesive energies of 22 transition metals missed by 0.4 eV per atom on average, and a compound carries its elements' errors in proportion.", "Without spin–orbit coupling, which lowers free atoms of Tl, Pb, Bi and Po, the cohesive energy is too high.", "The states at the Fermi level are averaged over about 0.1 eV.", "A label such as F1 counts that element's sites, in the structure's order.", "The formation energy is relative to bcc Cs, hcp Tl, fcc Pd (ferromagnetic in r²SCAN, unlike the real metal; the moments lower that metal by about 10 meV per Pd atom) and F₂ molecules.", "Our list of phases has no other structure of this formula, so none was compared."], "caution": "Some of these results are doubtful; see the notes after them.", "values": {"formation_energy_eV_per_atom": -2.008, "energy_above_hull_meV_per_atom": 86, "cohesive_energy_eV_per_atom": 3.36, "band_gap_eV": 0.0, "states_at_fermi_level_per_eV_per_atom": 0.18, "unenhanced_sommerfeld_coefficient_mJ_per_K2_per_mol_of_atoms": 0.43, "density_g_per_cm3": 5.5, "volume_Å3_per_atom": 18.7, "magnetic_order": "none", "formation_energy_with_spin_orbit_eV_per_atom": -1.991, "band_gap_with_spin_orbit_eV": 0.0, "states_at_fermi_level_with_spin_orbit_per_eV_per_atom": 0.18, "dimensions_of_bonding": 3, "is_polar": false, "nearest_neighbours_Å": {"Pd–F": 1.95, "Tl–F": 2.28, "Cs–F": 3.11}, "neighbours": {"Cs": "9 F (1 at 3.11, 4 at 3.18 and 4 at 3.22 Å)", "Tl": "6 F (2 at 2.28 and 4 at 2.61 Å, the nearest two 180° apart) [2 more F at 2.98 Å]", "Pd": "6 F (4 at 1.95 and 2 at 2.07 Å) [PdF₆ octahedron]", "F1": "2 Pd at 2.07 Å (159° apart)", "F2": "2 Tl at 2.28 Å (123° apart) and 1 Cs at 3.11 Å", "F3": "1 Pd at 1.95 Å, 1 Tl at 2.61 Å (Pd–F–Tl 114°) and 2 Cs at 3.18 and 3.22 Å"}, "shortest_distances_of_other_pairs_Å": {"Tl–Pd": 3.85, "Tl–Tl": 4.0}, "lowest_mixture_of_other_formulas": [{"formula": "Cs2PdF6", "space_group": "Fm-3m", "share_of_atoms": 0.4, "formation_energy_eV_per_atom": -2.358, "structure_is_from": "the Materials Project"}, {"formula": "Tl2F5", "space_group": "P6_3mc", "share_of_atoms": 0.311, "formation_energy_eV_per_atom": -2.025, "structure_is_by_analogy": true}, {"formula": "CsPd2F5", "space_group": "Imma", "share_of_atoms": 0.178, "formation_energy_eV_per_atom": -1.878, "structure_is_from": "the Materials Project"}, {"formula": "TlPdF3", "space_group": "Pm-3m", "share_of_atoms": 0.111, "formation_energy_eV_per_atom": -1.678, "structure_is_from": "the Materials Project"}], "energy_above_that_mixture_meV_per_atom": 86}, "structure": {"cell": {"a": 8, "b": 8.144, "c": 10.332}, "sites": [["Cs", "4e", 0, 0.25, 0.6566], ["Tl", "4c", 0.25, 0.25, 0.25], ["Pd", "4a", 0, 0, 0], ["F", "4e", 0, 0.25, 0.0365], ["F", "4e", 0, 0.25, 0.3555], ["F", "16j", 0.1726, 0.0228, 0.8679]], "relaxed_in": "r²SCAN", "before_relaxation": {"source": "a calculated one from the Alexandria database", "space_group": "Imma", "cell": {"a": 8.158, "b": 8.22, "c": 10.627}, "sites": [["Cs", "4e", 0, 0.25, 0.6523], ["Tl", "4c", 0.25, 0.25, 0.25], ["Pd", "4a", 0, 0, 0], ["F", "4e", 0, 0.25, 0.0347], ["F", "4e", 0, 0.25, 0.3552], ["F", "16j", 0.1715, 0.0244, 0.8694]]}}, "notes_on_the_results": {"notes": ["Through its 6 F, Tl shares corners with 2 Tl (Tl–F–Tl 123°) and 4 Pd. Through its 6 F, Pd shares corners with 4 Tl and 2 Pd (Pd–F–Pd 159°). That count leaves out Cs.", "No lower state came from starting with parallel or opposed spins.", "It has no gap, as the valence and conduction bands overlap, by at least 0.52 eV.", "With spin–orbit coupling it has no gap, as the valence and conduction bands overlap by at least 0.31 eV. Without it there is none, as they overlap by at least 0.52 eV. The two overlaps come from different k-points, so a change in them needn't all be the coupling's.", "In our runs, under 1% of the halogen-rich crystals that began from a measured structure were metals without moments. So the real crystal may distort, split its valences or take moments, and have a gap, though HSE06 seldom opened one in such a metal's own structure."]}, "run_times": {"relaxation_and_ground_state": ["The learned potential PET-MAD, first guess at the structure, which DFT may not use (18 atoms): 17 s on 4 vCPUs (AMD EPYC).", "Our DFT code, r²SCAN single point, 3 runs (18 atoms): from 13 s (96 k-points, light settings) to 22 s (3×3×3 k-mesh, spin-polarised) on 4 vCPUs (Intel Xeon), summing to 51 s.", "Our DFT code, r²SCAN single point, 8 runs: from 7 s (18 atoms, 96 k-points, spin-polarised, light settings) to 34 s (36 atoms, 48 k-points, spin-polarised, light settings) on 16 vCPUs, summing to 2.7 min.", "Our DFT code, r²SCAN relaxation, 2 runs (18 atoms): 22 s (5×5×5 k-mesh, 6 steps) and 24 s (288 k-points, 4 steps) on 16 vCPUs (Intel Xeon).", "Our DFT code, r²SCAN single point with band energies, 3 runs (18 atoms, 5×5×5 k-mesh): from 7 s (bands at 10 k-points) to 27 s (bands at 371 k-points) on 16 vCPUs, summing to 50 s.", "Our DFT code, r²SCAN single point with density of states (18 atoms, 4×4×4 k-mesh, 8×8×8 k-mesh for the density of states): 14 s on 16 vCPUs (Intel Xeon).", "Our DFT code, r²SCAN+SOC single point with density of states (18 atoms, 4×4×4 k-mesh, 8×8×8 k-mesh for the density of states): 32 s on 16 vCPUs (AMD EPYC).", "Our DFT code, r²SCAN+SOC single point with band energies (18 atoms, 4×4×4 k-mesh, bands at 11 k-points): 21 s on 16 vCPUs (Intel Xeon).", "Together these used 91 vCPU-minutes."]}}